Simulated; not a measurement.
{"material": "IrO₂ on AlN(000-1)", "family": "contacts to nitride semiconductors", "design": {"semiconductor": "AlN", "face": "(000-1)", "contact": "IrO2"}, "name": "IrO₂ on AlN(000-1)", "semiconductor": "AlN", "semiconductor_face": "(000-1)", "contact": "IrO2", "contact_structure": "rutile type", "contact_space_group": "P4_2/mnm", "spin": "none, so any magnetic order is left out", "terminating_element": null, "segregated_element": null, "method": "Periodic cells of alternating semiconductor and contact, each with two interfaces and its own orientation of the contact, which takes the strain. The learned potential PET-MAD chose each cell's endings and arrangement. Our DFT code then relaxed all but the semiconductor's middle in r²SCAN (PAW, 480 eV). A barrier joins r²SCAN's Fermi level to the bulk's HSE06 band edges through the electrostatic potential in that middle, with spin–orbit coupling in the valence edge. It is the named face's, and the interface energy is the mean of that face's and the opposite one's. The interface energy is against the bulk semiconductor and the strained contact, whose strain energy is the learned potential's, at the chemical potentials given, which are in the middle of any range that is left free, and against the pure element for any added atoms. That with no reservoir has each cell at the potentials that favour it least, of those that the two crystals allow. A relaxation has settled once its forces are under 0.12 eV/Å and the next step promises under 0.03 eV, or once they are under 0.35 eV/Å and two steps have gained under 0.03 eV.", "check_against_measurements": {"summary": "This method failed its comparison with measurements on such contacts. Against published electron barriers of 13 contacts on GaN and AlN, it was 1.16 eV off (root mean square), though studies of n-type and p-type layers differ by more than that among themselves. Within one study, the difference between two contacts was 1.00 eV off, which is worse than the 0.42 eV of predicting none. AlGaN₂, BN, most compounds and interface energies are unchecked. That comparison came before the search was made to favour stoichiometric faces, and a rerun of most of its cases was still worse than predicting none. The calculated gaps of GaN and AlN are 3.15 and 5.61 eV, against a measured 3.43 (Liu et al., MRS Proceedings) and 6.02 (Physical Review B 82, 075208, 2010). So these values are this method's, and aren't known to be a real contact's.", "properties": {}}, "notes": ["on this polar face the barrier is rough, as the potential's slope in the semiconductor's middle is followed in a straight line to the face", "every interface is clean and at 0 K; the search lets the outer 3 to 4 Å of each crystal mix, which for a reactive metal can take up most or all of the contact, as that may be only 11 Å thick", "the search is short and can miss the lowest arrangement, and the barriers have no image lowering or band bending", "the k-mesh is shifted to leave out the zone's centre, so states at a band's very edge aren't sampled; a negative barrier means that the Fermi level lies in the band, and its size is rough", "VASP supplied the band edges' small steps from the k-mesh to the true extrema, and the spin–orbit shift", "in choosing the cells, any more or less N than a stoichiometric face has was priced at whichever end of the semiconductor's range of chemical potentials favours it least", "the search could add or remove outer atoms, so the element that meets the contact needn't be the one that usually ends this face"], "caution": "Some of these results are doubtful; see the notes after them.", "electron_barrier_eV": 4.32, "hole_barrier_eV": 1.28, "hse06_band_gap_eV": 5.61, "interface_energy_J_per_m2": -3.58, "interface_energy_with_no_reservoir_J_per_m2": -0.61, "values_are": "means over the cells", "cells_without_a_result": 0, "barrier_standard_error_eV": 0.27, "barrier_standard_error_is": "from the 0.27 eV by which such a contact's cells usually scatter", "chemical_potentials_against_the_elements_eV": {"Al": -1.63, "N": -1.63, "Ir": -1.42, "O": -0.71}, "cells": [{"contact_face": "(101)", "contact_strains_percent": [3.8, -2.0], "area_angstrom2": 50.1, "formula": "Al54Ir16N47O42", "electron_barrier_eV": 4.32, "hole_barrier_eV": 1.28, "interface_energy_J_per_m2": -3.58, "rough_electron_barrier_at_the_opposite_face_eV": 4.82, "k_mesh": [6, 4, 1], "largest_force_eV_per_angstrom": 0.119, "relaxation_settled": true, "thickest_mixed_layer_angstrom": 1.0, "contact_atoms": 58, "contact_atoms_over_3.6_angstrom_from_the_semiconductors": 28, "structure_from_the_learned_potential": {"lattice_angstrom": [[4.659, 2.69, 0.0], [-4.659, 8.069, 0.0], [1.091, -1.197, 33.359]], "species": ["O", "O", "O", "O", "Ir", "Ir", "Ir", "Ir", "O", "O", "O", "O", "O", "O", "O", "O", "Al", "Al", "Al", "Al", "Al", "Al", "N", "N", "N", "N", "N", "O", "Al", "Al", "Al", "Al", "Al", "Al", "N", "N", "N", "N", "N", "N", "Al", "Al", "Al", "Al", "Al", "Al", "N", "N", "N", "N", "N", "N", "Al", "Al", "Al", "Al", "Al", "Al", "N", "N", "N", "N", "N", "N", "Al", "Al", "Al", "Al", "Al", "Al", "N", "N", "N", "N", "N", "N", "Al", "Al", "Al", "Al", "Al", "Al", "N", "N", "N", "N", "N", "N", "Al", "Al", "Al", "Al", "Al", "Al", "N", "N", "N", "N", "N", "N", "Al", "Al", "Al", "Al", "Al", "Al", "N", "N", "N", "N", "N", "N", "Al", "Al", "Al", "Al", "Al", "O", "O", "O", "O", "Al", "O", "O", "O", "O", "O", "O", "Ir", "Ir", "Ir", "Ir", "O", "O", "O", "O", "O", "O", "O", "Ir", "Ir", "Ir", "Ir", "O", "O", "O", "O", "O", "O", "O", "O", "Ir", "Ir", "Ir", "Ir", "O", "O", "O", "O"], "cartesian_positions_angstrom": [[2.872, 4.717, -14.081], [0.766, 2.958, -14.074], [-1.573, 6.974, -14.051], [0.507, 8.741, -14.041], [2.569, 2.919, -13.272], [0.267, 6.918, -13.263], [-3.274, 7.678, -13.248], [-0.928, 3.609, -13.248], [2.069, 6.91, -12.502], [-2.405, 9.261, -12.501], [4.381, 2.769, -12.31], [-0.152, 5.238, -12.317], [1.924, 3.849, -11.686], [-0.451, 2.722, -11.584], [-2.819, 6.959, -11.534], [-0.114, 7.651, -11.556], [2.818, 5.047, -10.556], [1.423, 8.124, -10.461], [-1.589, 7.947, -10.408], [1.43, 2.719, -10.322], [-0.056, 5.42, -10.383], [-0.024, 10.706, -10.357], [1.559, 6.236, -9.809], [1.49, 0.93, -9.748], [-0.092, 8.988, -9.611], [3.121, 3.493, -9.606], [-1.573, 6.158, -9.633], [0.189, 3.78, -9.494], [1.562, 6.278, -7.877], [1.545, 0.896, -7.831], [-0.023, 8.966, -7.776], [3.123, 3.573, -7.767], [-1.563, 6.254, -7.786], [0.019, 3.621, -7.71], [-1.548, 2.704, -7.199], [1.54, 8.047, -7.181], [-1.581, 8.06, -7.177], [1.554, 2.681, -7.163], [-4.644, 8.072, -7.148], [0.019, 5.407, -7.156], [1.55, 8.06, -5.294], [-1.562, 8.066, -5.29], [3.1, 5.385, -5.293], [0.006, 5.394, -5.276], [0.007, -0.0, -5.274], [1.556, 2.682, -5.276], [-0.004, 8.96, -4.679], [1.554, 0.896, -4.664], [1.558, 6.276, -4.668], [-1.558, 6.274, -4.678], [3.106, 3.59, -4.68], [-0.001, 3.588, -4.684], [0.0, 8.966, -2.781], [1.553, 0.897, -2.781], [1.553, 6.276, -2.781], [-1.553, 6.276, -2.781], [3.106, 3.586, -2.781], [0.0, 3.586, -2.781], [1.553, 8.069, -2.193], [-1.553, 8.069, -2.193], [3.106, 5.38, -2.193], [0.0, 5.38, -2.193], [0.0, 0.0, -2.193], [1.553, 2.69, -2.193], [1.553, 8.069, -0.294], [-1.553, 8.069, -0.294], [3.106, 5.38, -0.294], [0.0, 5.38, -0.294], [0.0, 0.0, -0.294], [1.553, 2.69, -0.294], [0.0, 8.966, 0.294], [1.553, 0.897, 0.294], [1.553, 6.276, 0.294], [-1.553, 6.276, 0.294], [3.106, 3.586, 0.294], [0.0, 3.586, 0.294], [0.0, 8.966, 2.193], [1.553, 0.897, 2.193], [1.553, 6.276, 2.193], [-1.553, 6.276, 2.193], [3.106, 3.586, 2.193], [0.0, 3.586, 2.193], [1.553, 8.069, 2.781], [-1.553, 8.069, 2.781], [3.106, 5.38, 2.781], [0.0, 5.38, 2.781], [0.0, 0.0, 2.781], [1.553, 2.69, 2.781], [1.558, 8.068, 4.685], [-1.568, 8.066, 4.686], [3.112, 5.378, 4.692], [0.007, 5.377, 4.682], [-0.002, 0.008, 4.696], [1.557, 2.689, 4.692], [-0.009, 8.96, 5.224], [1.548, 0.903, 5.29], [1.557, 6.275, 5.259], [-1.542, 6.27, 5.264], [3.102, 3.589, 5.278], [0.006, 3.587, 5.263], [-0.029, 8.939, 7.107], [1.563, 6.274, 7.166], [-1.516, 6.255, 7.178], [0.022, 3.602, 7.178], [1.543, 0.914, 7.233], [3.092, 3.601, 7.206], [-3.128, 5.415, 7.687], [-0.019, 10.698, 7.7], [-1.53, 2.714, 7.746], [-1.567, 8.052, 7.741], [0.053, 5.36, 7.793], [1.547, 2.73, 7.811], [1.468, 7.991, 9.566], [0.005, 0.029, 9.558], [-1.619, 8.028, 9.658], [-1.493, 2.793, 9.668], [-0.07, 5.368, 9.836], [-1.644, 4.579, 9.78], [-0.06, 7.16, 9.808], [3.237, 3.679, 9.876], [1.482, 0.925, 9.761], [1.714, 2.685, 9.798], [-2.687, 6.748, 10.495], [1.602, 5.378, 10.54], [-0.708, 9.415, 10.443], [0.118, 3.17, 10.502], [-0.432, 5.748, 11.82], [1.962, 2.317, 11.78], [1.365, 6.216, 12.359], [-2.207, 6.181, 12.451], [-1.063, 9.73, 12.442], [0.283, 2.699, 12.553], [-3.872, 6.975, 13.152], [-1.484, 3.256, 13.111], [-1.259, 7.932, 13.123], [1.019, 6.675, 14.215], [3.306, 2.47, 14.198], [-1.632, 5.745, 14.266], [0.649, 1.706, 14.198], [-4.149, 7.953, 14.939], [-1.826, 3.941, 15.002], [-0.649, 7.325, 14.972], [1.62, 3.192, 14.937], [-2.312, 8.044, 15.723], [0.016, 3.979, 15.716], [0.322, 8.877, 15.745], [2.634, 4.802, 15.703], [-2.059, 4.789, 16.79], [0.282, 0.785, 16.716], [-0.014, 6.659, 16.749], [2.348, 2.631, 16.743], [-2.551, 8.911, 17.514], [-0.214, 4.864, 17.525], [0.95, 8.223, 17.538], [3.288, 4.192, 17.503], [-0.701, 8.941, 18.311], [1.636, 4.887, 18.29], [-2.779, 7.136, 18.311], [-0.414, 3.079, 18.308]]}, "structure_relaxed_in_r2scan": {"lattice_angstrom": [[4.659, 2.69, 0.0], [-4.659, 8.069, 0.0], [1.164, -1.181, 33.318]], "species": ["O", "O", "O", "O", "Ir", "Ir", "Ir", "Ir", "O", "O", "O", "O", "O", "O", "O", "O", "Al", "Al", "Al", "Al", "Al", "Al", "N", "N", "N", "N", "N", "O", "Al", "Al", "Al", "Al", "Al", "Al", "N", "N", "N", "N", "N", "N", "Al", "Al", "Al", "Al", "Al", "Al", "N", "N", "N", "N", "N", "N", "Al", "Al", "Al", "Al", "Al", "Al", "N", "N", "N", "N", "N", "N", "Al", "Al", "Al", "Al", "Al", "Al", "N", "N", "N", "N", "N", "N", "Al", "Al", "Al", "Al", "Al", "Al", "N", "N", "N", "N", "N", "N", "Al", "Al", "Al", "Al", "Al", "Al", "N", "N", "N", "N", "N", "N", "Al", "Al", "Al", "Al", "Al", "Al", "N", "N", "N", "N", "N", "N", "Al", "Al", "Al", "Al", "Al", "O", "O", "O", "O", "Al", "O", "O", "O", "O", "O", "O", "Ir", "Ir", "Ir", "Ir", "O", "O", "O", "O", "O", "O", "O", "Ir", "Ir", "Ir", "Ir", "O", "O", "O", "O", "O", "O", "O", "O", "Ir", "Ir", "Ir", "Ir", "O", "O", "O", "O"], "cartesian_positions_angstrom": [[2.792, 4.726, -14.037], [0.716, 2.922, -14.03], [-1.612, 6.947, -14.027], [0.449, 8.754, -14.016], [2.524, 2.914, -13.224], [0.24, 6.92, -13.245], [-3.306, 7.685, -13.223], [-0.976, 3.612, -13.229], [2.047, 6.982, -12.52], [-2.368, 9.23, -12.506], [4.348, 2.793, -12.299], [-0.15, 5.222, -12.316], [1.891, 3.846, -11.629], [-0.494, 2.715, -11.6], [-2.836, 6.973, -11.514], [-0.116, 7.639, -11.531], [2.835, 5.054, -10.508], [1.424, 8.116, -10.443], [-1.59, 7.948, -10.387], [1.484, 2.732, -10.218], [-0.046, 5.391, -10.35], [-0.01, 10.717, -10.311], [1.561, 6.232, -9.81], [1.507, 0.934, -9.741], [-0.089, 8.996, -9.611], [3.145, 3.503, -9.572], [-1.568, 6.146, -9.639], [0.172, 3.753, -9.478], [1.567, 6.277, -7.848], [1.553, 0.892, -7.797], [-0.014, 8.963, -7.757], [3.134, 3.576, -7.719], [-1.558, 6.253, -7.771], [0.018, 3.618, -7.676], [-1.545, 2.704, -7.191], [1.546, 8.047, -7.187], [-1.571, 8.056, -7.182], [1.56, 2.681, -7.163], [-4.634, 8.066, -7.144], [0.023, 5.407, -7.161], [1.553, 8.061, -5.285], [-1.558, 8.065, -5.28], [3.101, 5.386, -5.276], [0.008, 5.396, -5.266], [0.012, -0.003, -5.259], [1.558, 2.681, -5.262], [-0.0, 8.959, -4.684], [1.559, 0.896, -4.67], [1.559, 6.278, -4.672], [-1.556, 6.274, -4.684], [3.11, 3.59, -4.686], [0.002, 3.59, -4.69], [0.0, 8.966, -2.781], [1.553, 0.897, -2.781], [1.553, 6.276, -2.781], [-1.553, 6.276, -2.781], [3.106, 3.586, -2.781], [0.0, 3.586, -2.781], [1.553, 8.069, -2.193], [-1.553, 8.069, -2.193], [3.106, 5.38, -2.193], [0.0, 5.38, -2.193], [0.0, 0.0, -2.193], [1.553, 2.69, -2.193], [1.553, 8.069, -0.294], [-1.553, 8.069, -0.294], [3.106, 5.38, -0.294], [0.0, 5.38, -0.294], [0.0, 0.0, -0.294], [1.553, 2.69, -0.294], [0.0, 8.966, 0.294], [1.553, 0.897, 0.294], [1.553, 6.276, 0.294], [-1.553, 6.276, 0.294], [3.106, 3.586, 0.294], [0.0, 3.586, 0.294], [0.0, 8.966, 2.193], [1.553, 0.897, 2.193], [1.553, 6.276, 2.193], [-1.553, 6.276, 2.193], [3.106, 3.586, 2.193], [0.0, 3.586, 2.193], [1.553, 8.069, 2.781], [-1.553, 8.069, 2.781], [3.106, 5.38, 2.781], [0.0, 5.38, 2.781], [0.0, 0.0, 2.781], [1.553, 2.69, 2.781], [1.552, 8.067, 4.677], [-1.568, 8.065, 4.674], [3.105, 5.381, 4.684], [0.002, 5.377, 4.676], [-0.007, 0.008, 4.682], [1.55, 2.69, 4.679], [-0.014, 8.961, 5.233], [1.546, 0.903, 5.288], [1.549, 6.276, 5.278], [-1.548, 6.269, 5.276], [3.096, 3.59, 5.278], [0.001, 3.587, 5.277], [-0.038, 8.947, 7.104], [1.548, 6.273, 7.176], [-1.53, 6.259, 7.176], [0.01, 3.598, 7.179], [1.54, 0.909, 7.201], [3.08, 3.602, 7.181], [-3.143, 5.424, 7.72], [-0.027, 10.714, 7.705], [-1.543, 2.706, 7.771], [-1.571, 8.055, 7.762], [0.032, 5.354, 7.833], [1.544, 2.719, 7.826], [1.438, 8.005, 9.583], [-0.009, 0.055, 9.549], [-1.614, 8.029, 9.67], [-1.516, 2.775, 9.678], [-0.108, 5.345, 9.83], [-1.696, 4.552, 9.836], [-0.064, 7.141, 9.876], [3.221, 3.671, 9.926], [1.481, 0.91, 9.811], [1.704, 2.672, 9.774], [-2.65, 6.74, 10.544], [1.571, 5.33, 10.57], [-0.656, 9.404, 10.434], [0.112, 3.163, 10.507], [-0.452, 5.69, 11.835], [1.975, 2.29, 11.778], [1.34, 6.076, 12.384], [-2.183, 6.216, 12.464], [-1.033, 9.739, 12.421], [0.308, 2.704, 12.536], [-3.847, 7.028, 13.156], [-1.478, 3.241, 13.14], [-1.172, 7.923, 13.119], [1.048, 6.639, 14.228], [3.339, 2.478, 14.204], [-1.611, 5.768, 14.283], [0.689, 1.73, 14.193], [-4.12, 7.974, 14.934], [-1.791, 3.944, 15.005], [-0.614, 7.327, 14.977], [1.664, 3.203, 14.935], [-2.278, 8.071, 15.708], [0.057, 3.998, 15.721], [0.363, 8.892, 15.74], [2.676, 4.807, 15.693], [-2.033, 4.797, 16.791], [0.306, 0.801, 16.716], [0.003, 6.682, 16.762], [2.363, 2.646, 16.762], [-2.525, 8.916, 17.508], [-0.185, 4.869, 17.518], [0.97, 8.25, 17.534], [3.308, 4.202, 17.495], [-0.682, 8.96, 18.294], [1.658, 4.903, 18.271], [-2.747, 7.144, 18.295], [-0.389, 3.085, 18.271]]}}], "notes_on_the_results": {"notes": ["a negative interface energy may mean that the two crystals gain by reacting, or may come from where a free chemical potential was put in its range. The barrier is that of the arrangements found, and another search could give a different one", "the search could add or remove atoms at the chemical potentials given, as if from a reservoir, and the interface energy includes what that gained; had the two crystals been their only source, with pure elements left over, the same cells would give −0.61 J/m², or less if those elements reacted in turn"]}, "run_times": ["structure search with the learned potential PET-MAD (159 atoms): 2,213 s on 16 vCPUs (AMD EPYC).", "r²SCAN relaxation in our DFT code (159 atoms): 264 s on 16 vCPUs (AMD EPYC).", "r²SCAN single point in our DFT code (159 atoms): 681 s on 16 vCPUs (AMD EPYC)."]}